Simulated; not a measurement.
{"formula": "CaPdSi", "space_group": "P2_1/c", "property": "electric field gradients and quadrupole couplings", "method": {"name": "r²SCAN", "program": "dft", "known_error": "In our tests on 74 crystals, 83 quadrupole couplings of various elements lay typically 10% from the measured ones, and within 25% four times in five, though small ones can be far off."}, "notes": ["The gradients are for atoms at rest. Vzz is the tensor's principal value of largest size. A coupling is the size of eQVzz/h, for the isotope's tabulated quadrupole moment Q (Stone, IAEA, INDC(NDS)-0833, 2021)."], "caution": "Some of these results are doubtful; see the notes after them.", "structure": {"cell": {"a": 5.883, "b": 5.756, "c": 7.765, "beta": 116.55}, "sites": [["Ca", "4e", 0.2039, 0.1286, 0.3847], ["Pd", "4e", 0.3861, 0.6122, 0.312], ["Si", "4e", 0.2186, 0.619, 0.5465]], "relaxed_in": "r²SCAN", "starting_structure": "a calculated one from the Materials Project"}, "values": {"sites": {"Ca": {"Vzz_1e21_V_per_m2": 1.26, "asymmetry": 0.93, "Vzz_axis": "at 75° to its shortest bond (to Pd)", "isotope": "43Ca", "quadrupole_coupling_size_MHz": 1.25, "highest_NQR_line_MHz": 0.242}, "Pd": {"Vzz_1e21_V_per_m2": null}, "Si": {"Vzz_1e21_V_per_m2": 2.79, "asymmetry": 0.93}}}, "ground_state": {"method": "r²SCAN", "program": "dft", "energy_above_hull_meV_per_atom": 7, "magnetic_order": "none"}, "notes_on_the_results": {"notes": ["In 10²¹ V/m², Vzz comes out as +10.2 (asymmetry 0.15) at Pd. That isn't given as a value, since it's what is left of large parts that cancel, on which our codes have disagreed.", "At Si, a coarser mesh of k-points may change the gradient by up to a quarter, or by 0.04 × 10²¹ V/m² where it is small.", "Where the asymmetry is near 1, Vzz's sign and axis say little.", "The remaining notes are on the crystal's structure and ground state.", "Learned potentials relaxed some other structures of this formula and put them higher, and DFT didn't calculate them, so one may still be lower."]}, "run_times": {"this_property": ["r²SCAN single point with electric field gradients, 2 runs (12 atoms): 11 s (768 k-points) and 14 s (392 k-points) on 16 vCPUs (AMD EPYC)."]}}